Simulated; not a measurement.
{"formula": "BiTiAsO5", "space_group": "P-1", "property": "relaxed structure and formation energy", "method": {"name": "r²SCAN+rVV10", "program": "dft", "known_error": "On layered crystals in our tests, it missed measured formation enthalpies by 0.08 eV per atom and volumes by 1.9% on average. Its competing phases and elements may have used any of our builds. Put on one zero, their energies agreed within 0.13 meV per atom in nine of ten, but about one magnetic run in fifty ended in another state."}, "notes": ["DFT took every step of the relaxation. No distortion of lower symmetry was looked for, except any that an order of spins or orbitals brings, so the crystal may be unstable against one.", "The values with spin–orbit coupling rest on a further run, with no atom moved. All the others leave it out. In our tests on four compounds of Pb, formation energies lay 0.12 eV per atom below measured enthalpies on average without the coupling, and 0.03 below with it.", "The hull is built from a list of measured and predicted phases of these elements, in the same method. Most of those were relaxed by a learned potential and then loosely by DFT, which in a few left the potential's cell as it was.", "In our tests the cohesive energies of 22 transition metals missed by 0.4 eV per atom on average, and a compound carries its elements' errors in proportion.", "Without spin–orbit coupling, which lowers free atoms of Tl, Pb, Bi and Po, the cohesive energy is too high.", "A label such as O1 counts that element's sites, in the structure's order.", "Our list of phases has no other structure of this formula, so none was compared.", "Without spin–orbit coupling, a wide gap in r²SCAN+rVV10 of an oxide of Bi is typically within about 10% of the measured edge of absorption."], "caution": "Some of these results are doubtful; see the notes after them.", "structure": {"cell": {"a": 5.085, "b": 6.708, "c": 7.444, "alpha": 69.3, "beta": 77.16, "gamma": 70.77}, "sites": [["Bi", "2i", 0.0667, 0.1798, 0.2544], ["Ti", "2i", 0.348, 0.1609, 0.6421], ["As", "2i", 0.3179, 0.6083, 0.1881], ["O", "2i", 0.0458, 0.8285, 0.2552], ["O", "2i", 0.2241, 0.3817, 0.3764], ["O", "2i", 0.2727, 0.949, 0.5059], ["O", "2i", 0.3967, 0.3892, 0.7142], ["O", "2i", 0.4817, 0.9325, 0.8399]], "relaxed_in": "r²SCAN+rVV10", "before_relaxation": {"source": "a calculated one from the Open Quantum Materials Database", "space_group": "P-1", "cell": {"a": 5.099, "b": 6.657, "c": 7.417, "alpha": 65.94, "beta": 75.21, "gamma": 69.95}, "sites": [["Bi", "2i", 0.0582, 0.206, 0.2493], ["Ti", "2i", 0.3439, 0.1574, 0.647], ["As", "2i", 0.3245, 0.6295, 0.1678], ["O", "2i", 0.0486, 0.8541, 0.237], ["O", "2i", 0.222, 0.3906, 0.3808], ["O", "2i", 0.2753, 0.9454, 0.5055], ["O", "2i", 0.38, 0.3823, 0.7321], ["O", "2i", 0.4836, 0.9075, 0.857]]}}, "values": {"formation_energy_eV_per_atom": -2.068, "energy_above_hull_meV_per_atom": 73, "cohesive_energy_eV_per_atom": 5.16, "band_gap_eV": 2.54, "gap_is_direct": false, "least_direct_gap_eV": 2.75, "density_g_per_cm3": 6.14, "volume_Å3_per_atom": 13.92, "magnetic_order": "none", "formation_energy_with_spin_orbit_eV_per_atom": -2.011, "band_gap_with_spin_orbit_eV": 2.45, "least_direct_gap_with_spin_orbit_eV": 2.67, "dimensions_of_bonding": 2, "is_polar": false, "nearest_neighbours_Å": {"As–O": 1.77, "Ti–O": 1.77, "Bi–O": 2.18}, "neighbours": {"Bi": "5 O at 2.18 to 2.39 Å", "Ti": "6 O at 1.77 to 2.18 Å [TiO₆ octahedron, uneven bonds, angles 76 to 103°]", "As": "3 O (1 at 1.77, 1 at 1.78 and 1 at 1.79 Å) [AsO₃ trigonal pyramid]", "O1 and O2": "1 As at 1.78 to 1.79 Å, 1 Ti at 1.97 to 2.09 Å and 1 Bi at 2.28 to 2.39 Å", "O3": "2 Ti at 2.04 and 2.18 Å and 2 Bi at 2.18 and 2.33 Å", "O4": "1 As at 1.77 Å and 1 Ti at 1.89 Å (As–O–Ti 129°)", "O5": "1 Ti at 1.77 Å and 1 Bi at 2.20 Å (Ti–O–Bi 105°)"}, "shortest_distances_of_other_pairs_Å": {"Bi–Ti": 3.16, "Ti–Ti": 3.33, "Bi–Bi": 3.66}, "lowest_mixture_of_other_formulas": [{"formula": "BiAsO3", "space_group": "P2_1/c", "share_of_atoms": 0.625, "formation_energy_eV_per_atom": -1.397, "structure_is_by_analogy": true}, {"formula": "TiO2", "space_group": "Pbcn", "share_of_atoms": 0.375, "formation_energy_eV_per_atom": -3.38, "structure_is_from": "the Materials Project"}], "energy_above_that_mixture_meV_per_atom": 73, "lower_form_from_a_second_start": {"space_group": "P-1", "cell": {"a": 5.122, "b": 6.827, "c": 7.504, "alpha": 74.64, "beta": 63.09, "gamma": 68.11}, "sites": [["Bi", "2i", 0.1748, 0.1202, 0.2345], ["Ti", "2i", 0.2873, 0.1983, 0.63], ["As", "2i", 0.4971, 0.5474, 0.19], ["O", "2i", 0.1552, 0.765, 0.2711], ["O", "2i", 0.3373, 0.3425, 0.337], ["O", "2i", 0.276, 0.9612, 0.5045], ["O", "2i", 0.2904, 0.4533, 0.6766], ["O", "2i", 0.3354, 1.0542, 0.8637]]}}, "notes_on_the_results": {"notes": ["Through its 5 O, Bi shares edges with 1 Bi and 3 Ti, and corners with 1 Ti and 2 As. Through its 6 O, Ti shares edges with 3 Bi and 1 Ti, and corners with 1 Bi and 3 As. Through its 3 O, As shares corners with 2 Bi and 3 Ti.", "The strongest bonds, judged by their lengths, form layers, and the shortest contact between those is O–O at 2.89 Å.", "Started from a learned potential's guess instead, DFT relaxes the crystal into another form, with space group P-1 and 13.48 Å³ per atom, which is 25 meV per atom lower, and which the energy above the hull doesn't count.", "Neighbours in that form: Bi has 7 O (6 at 2.20 to 2.63 and 1 at 3.00 Å) [1 more O at 3.48 Å]. Ti has 6 O at 1.84 to 2.11 Å [TiO₆ octahedron, uneven bonds, angles 76 to 105°]. As has 3 O (1 at 1.75, 1 at 1.78 and 1 at 1.79 Å) [AsO₃ trigonal pyramid]. O1 and O2 have 1 As at 1.75 to 1.79 Å, 1 Ti at 1.98 to 2.10 Å (As–O–Ti 131 to 135°) and 1 Bi at 2.39 to 2.40 Å. O3 has 2 Ti at 1.98 and 2.11 Å and 2 Bi at 2.22 and 2.40 Å. O4 has 1 As at 1.78 Å, 1 Ti at 1.87 Å (As–O–Ti 121°) and 1 Bi at 3.00 Å. O5 has 1 Ti at 1.84 Å and 2 Bi at 2.20 and 2.63 Å. The shortest Bi–Ti distance is 3.20 Å, Ti–Ti 3.23 Å and Bi–Bi 3.75 Å.", "The other values and the later notes are of the crystal, and not of that form.", "The formation energy is relative to rhombohedral Bi, ω-Ti (lower in r²SCAN+rVV10 than its usual form), grey As and O₂ molecules.", "The TiO₂ in the mixture lies 9 meV per atom below its usual form, which is in space group P4_2/mnm (COD 9001681).", "No moments survive from a start with parallel spins.", "The band gap is indirect, from a point near k = (0.1, 0.43, −0.03) to a point near k = (0.42, 0.39, 0.62). The least direct gap lies at the zone-boundary point k = (0.5, 0, 0.5). Here k is in the reciprocal axes of the conventional cell."]}, "run_times": {"relaxation_and_ground_state": ["The learned potential PET-MAD, first guess at the structure, which DFT may not use (16 atoms): 16 s on 4 vCPUs (AMD EPYC).", "r²SCAN+rVV10 single point, 2 runs (16 atoms, 60 k-points, spin-polarised): 10 to 12 s each on 16 vCPUs (AMD EPYC).", "r²SCAN+rVV10 single point (16 atoms, 36 k-points): 10 s on 4 vCPUs (AMD EPYC).", "r²SCAN+rVV10 relaxation, 6 runs (16 atoms): from 11 s (36 k-points, 8 steps) to 25 s (60 k-points, 12 steps) on 16 vCPUs (AMD EPYC), summing to 90 s.", "r²SCAN+rVV10 single point with band energies, 3 runs (16 atoms, 48 k-points): from 5 s (bands at 15 k-points) to 9 s (bands at 154 k-points) on 16 vCPUs (AMD EPYC), summing to 22 s.", "r²SCAN+rVV10+SOC single point with band energies (16 atoms, 36 k-points, bands at 16 k-points): 16 s on 16 vCPUs (AMD EPYC).", "Together these used 42 vCPU-minutes."]}}